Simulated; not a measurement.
{"formula": "RaEuCl4", "space_group": "P4/mmm", "property": "band gap", "method": {"name": "HSE06, without phonons or spin–orbit coupling, but for the values that name the coupling", "program": "our DFT code", "known_error": "In our tests on three rock-salt chalcogenides of divalent europium, HSE06's gap was 1 to 1.5 eV narrower than the measured one, and we have no test on its other compounds."}, "notes": ["The least direct gap is taken within one spin.", "With divalent europium this gap depends on the code: VASP's is usually about 0.3 eV narrower than our DFT code's.", "That is with the moments along c, and is only an estimate, since a magnet's band edges may be other states in the two methods.", "The remaining notes are on the crystal's structure and ground state.", "Nearly all the compounds of Ra from which the hull is built are copies of like elements' compounds, so a missing competing phase is likelier than usual.", "r²SCAN can make the volume of a compound of divalent Eu 5% too small.", "r²SCAN puts europium's filled 4f states too high, so the real gap may be much wider than r²SCAN's.", "r²SCAN+rVV10 can choose the wrong magnetic order, or give one to a crystal that really has none."], "caution": "The crystal's structure or ground state is in some doubt; see the notes after the results.", "structure": {"cell": {"a": 5.055, "c": 7.278}, "sites": [["Ra", "1a", 0, 0, 0], ["Eu", "1d", 0.5, 0.5, 0.5], ["Cl", "4i", 0, 0.5, 0.2681]], "relaxed_in": "r²SCAN+rVV10", "starting_structure": "a guess, made by putting other elements into another crystal's structure, with its cell estimated from like compounds, by learned potentials and a fit to DFT's volumes"}, "values": {"band_gap_eV": 3.46, "gap_type": "indirect", "valence_top_at": "M", "conduction_bottom_at": "Γ", "least_direct_gap_eV": 3.55, "least_direct_gap_at": "Γ", "band_gap_with_spin_orbit_eV": 3.21}, "ground_state": {"method": "r²SCAN+rVV10", "program": "our DFT code", "energy_above_hull_meV_per_atom": 42, "band_gap_eV": 1.19, "band_gap_with_spin_orbit_eV": 0.94, "magnetic_order": "ferromagnetic", "kind_of_order_is_decided_in_this_method": false}, "notes_on_the_results": {"notes": ["Both edges belong to the majority spin.", "The gap with spin–orbit coupling is HSE06's, less the 0.25 eV that the coupling takes from the gap in r²SCAN+rVV10 on this structure.", "The remaining notes are on the crystal's structure and ground state.", "The magnetic order is undecided, since the lowest states are too close to rank with confidence.", "The gap depends on the order: in r²SCAN+rVV10 and on the same k-points, another state, with opposed spins and no net moment, has a gap that is 0.10 eV wider."]}, "run_times": {"this_property": ["Our DFT code, HSE06 single point (6 atoms, 32 k-points, spin-polarised): 17 s on 16 vCPUs (Intel Xeon)."]}}